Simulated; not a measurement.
{"material": "amorphous Si₇₀Y₁₆B₁₄ oxide", "nominal_atomic_percent": {"B": 4.91, "O": 64.91, "Si": 24.56, "Y": 5.61}, "how_its_cells_were_made": "The learned potential PET-MAD-S 1.6 cooled 6 melts of about 98 atoms (starting temperature 4200 to 4500 K) at 110 to 120 K/ps, with its pressure corrected to DFT's, to 45% of their starting temperature, and then to 300 K in a few ps. VASP, in r²SCAN+rVV10 without spin, then relaxed each glass's atoms and volume at 0 K. Springs kept the hot anions from pairing. So fast a quench leaves more disorder than a real glass has, and the composition may really crystallise or unmix.", "cell": "Number 4 of 6. One cell's values scatter about the glass's.", "atoms_in_the_cell": {"B": 5, "O": 63, "Si": 24, "Y": 5}, "structure": {"method": "A learned potential's quench, last relaxed in r²SCAN+rVV10 by our DFT code.", "cubic_cell_side_angstrom": 11.145, "positions_angstrom": {"B": [[8.48, 8.55, 9.77], [0.34, 4.31, 7.84], [7.16, 1.42, 5.18], [6.8, 9.41, 0.35], [5.77, 3.35, 10.74]], "O": [[4.37, 8.53, 8.28], [11.11, 0.89, 10.53], [2.41, 1.54, 9.7], [10.56, 3.09, 2.77], [1.02, 3.16, 7.58], [6.53, 5.04, 6.32], [1.87, 1.27, 1.1], [1.56, 7.59, 2.25], [1.85, 10.2, 10.26], [6.98, 3.91, 10.34], [0.09, 5.85, 0.33], [8.34, 5.21, 8.34], [5.67, 1.99, 10.91], [3.32, 6.29, 0.66], [8.29, 1.57, 4.49], [3.06, 8.86, 5.99], [6.77, 10.79, 11.09], [9.84, 9.05, 6.66], [8.58, 6.03, 1.59], [2.34, 6.47, 5.14], [6.0, 9.12, 1.35], [8.04, 10.31, 3.22], [8.65, 6.72, 6.22], [10.91, 2.28, 5.27], [4.73, 4.16, 11.03], [7.35, 9.58, 5.8], [4.12, 7.43, 2.89], [3.84, 0.33, 2.54], [4.22, 4.66, 5.03], [0.15, 5.05, 8.96], [6.87, 7.23, 3.29], [6.62, 0.85, 8.73], [1.11, 7.51, 7.18], [10.29, 0.55, 3.3], [1.75, 3.9, 5.01], [9.49, 4.07, 10.55], [4.32, 6.0, 7.37], [4.44, 11.01, 9.97], [5.26, 7.1, 5.24], [8.94, 0.39, 7.38], [7.07, 4.46, 2.82], [5.41, 9.41, 4.03], [7.98, 1.48, 1.96], [10.65, 9.48, 0.14], [1.56, 1.45, 3.59], [6.15, 0.6, 4.64], [6.61, 7.12, 7.92], [0.88, 3.35, 10.88], [0.87, 8.56, 4.69], [1.49, 10.17, 2.61], [7.01, 1.92, 6.44], [9.39, 7.56, 9.64], [8.29, 9.53, 8.84], [8.5, 2.65, 8.54], [4.99, 6.55, 9.86], [10.93, 4.78, 6.64], [2.66, 5.23, 2.91], [7.75, 8.55, 10.96], [4.99, 10.44, 6.54], [5.94, 6.15, 1.11], [2.86, 10.7, 7.93], [10.35, 8.5, 2.84], [10.84, 10.19, 8.72]], "Si": [[0.01, 1.9, 3.66], [7.1, 5.95, 2.22], [5.39, 7.79, 3.78], [9.48, 10.08, 7.84], [5.05, 7.08, 8.37], [2.9, 0.01, 9.47], [0.79, 8.79, 3.07], [3.79, 9.61, 7.2], [7.78, 1.42, 7.77], [11.09, 4.6, 10.56], [2.73, 5.06, 4.51], [8.68, 0.63, 3.16], [8.3, 3.98, 9.41], [1.28, 1.78, 10.86], [5.88, 0.58, 10.12], [6.01, 10.24, 5.33], [0.2, 10.42, 10.25], [5.06, 5.66, 5.96], [0.59, 3.43, 5.98], [2.25, 0.47, 2.47], [7.53, 6.02, 7.13], [4.75, 5.79, 0.11], [1.82, 7.85, 5.81], [2.88, 6.66, 2.17]], "Y": [[10.32, 7.01, 7.69], [5.89, 11.07, 2.3], [8.75, 3.59, 1.8], [8.87, 8.63, 4.68], [10.0, 7.55, 0.8]]}}, "density": {"method": "The volume that VASP's r²SCAN+rVV10 gave after the learned potential's quench.", "known_error": "It was 4% from the measured density (root mean square) in 45 oxide glasses and dense films.", "g_per_cm3": 2.62}, "thermal_conductivity": {"method": "Calculated by the harmonic theory of Allen and Feldman, in r²SCAN+rVV10 without spin, by our plane-wave PAW DFT code. That relaxed the cell's atoms again at its volume, to 0.003 eV/Å, and found its force constants by perturbation theory, at 500 eV and Γ. They were interpolated to 4×4×4 wavevectors, with the long-ranged forces of the Born charges. A mode's diffusivity sums its couplings to the others by the heat flux, and we gave that sum's delta function a Gaussian's standard deviation of 1.5 meV, which is four spacings of the lower half of the modes. The modes have Bose–Einstein statistics, and the structure is frozen at every temperature. Anharmonicity, the long free paths of sound waves, any electrons' heat and a film's interfaces are left out.", "known_error": "It usually reads low, and it failed its check on films. For about 55 bulk oxide glasses at room temperature, it gave a median 0.8 of the measured value, and 0.65 to 1.1 for eight in ten. About a quarter of those were measured as diffusivities, which we multiplied by our own heat capacities. For 19 oxide and nitride films the median was 0.8 too, but that range was 0.5 to 1.6, and it predicted the changes between one laboratory's films no better than assuming none. In–Zn and In–Ga–Zn oxides read 0.45 to 0.75, and no oxide of Hf or Zr could be checked. Other temperatures are nearly unchecked, and the cold values can be much lower still, as Si₃N₄'s was at 100 K.", "at_300_k_w_per_m_k": 0.697, "along_x_y_and_z_at_300_k_w_per_m_k": [0.684, 0.667, 0.739], "by_temperature_w_per_m_k": {"100 K": 0.375, "150 K": 0.5, "200 K": 0.586, "250 K": 0.649, "300 K": 0.697, "400 K": 0.764, "500 K": 0.808, "600 K": 0.837}}, "dielectric_response": {"method": "Perturbation theory in r²SCAN+rVV10 by our DFT code, on a shifted 2×2×2 mesh, with the ions' part from the harmonic modes at Γ. One soft mode can dominate that part in a cell.", "known_error": "These weren't themselves checked against measurements. In 356 oxide cells both constants were a median 2% above those of a method in VASP, whose static constant erred by about 25% against measured oxides. That one was 1.6 to 1.8 times too high for five of nine films with much La or Zr, and only 0.4 to 0.6 of the four highest measured constants, those of Nb₂O₅, SrTa₂O₆, LaLuO₃ and a bismuth borate.", "electronic_dielectric_constant": 2.37, "static_dielectric_constant": 5.15, "mean_born_charges_e": {"B": 2.09, "O": -1.67, "Si": 3.22, "Y": 3.49}}, "run_times": ["r²SCAN+rVV10 relaxation, perturbation theory with a field and Allen–Feldman sums in our DFT code (97 atoms): 407 s on 16 vCPUs (AMD EPYC)."]}